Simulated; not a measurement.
{"formula": "SrBi2Ta2O9", "space_group": "I4/mmm", "property": "surface energy and band edges", "of": {"face": "(1 0 3)", "terminations": ["O (out of TaO3), with SrO (out of SrO2) at 0.84 Å, TaO3 at 1.69 Å and Bi at 2.22 Å beneath it as cut", "O (out of SrO2), with TaO2 (out of TaO3) at 0.85 Å and Bi at 1.36 Å beneath it as cut"]}, "method": {"name": "r²SCAN on a slab", "program": "dft"}, "notes": ["The cut isn't flat, but goes round some atoms.", "The cut breaks 7.5 Sr–O (2.73 to 2.76 Å), 3.8 Bi–O (2.30 Å) and 3.8 Ta–O (1.96 Å) bonds per nm², besides 7.5 Bi–O (2.92 Å) contacts, for the two new faces together.", "The slab's two sides differ, so its energy and stress are their means, and any pair of numbers is in the order of the terminations.", "The slab is bare and stoichiometric. A learned potential (PET-OMat) chose its cut.", "The values leave out spin–orbit coupling.", "The remaining notes are on the crystal's structure and ground state.", "A real form can lie above another if it is made at high pressure or temperature. DFT can also misrank two forms, as r²SCAN puts rutile above anatase, and hcp Co above bcc.", "With spin–orbit coupling a gap in r²SCAN is usually too narrow, so it needn't be nearer the real one than the gap without."], "caution": "Some of these results are doubtful; see the notes after them.", "structure": {"cell": {"a": 3.905, "c": 24.673}, "sites": [["Sr", "2a", 0, 0, 0], ["Bi", "4e", 0, 0, 0.2005], ["Ta", "4e", 0, 0, 0.4138], ["O", "2b", 0, 0, 0.5], ["O", "4d", 0, 0.5, 0.25], ["O", "4e", 0, 0, 0.3377], ["O", "8g", 0, 0.5, 0.0774]], "relaxed_in": "r²SCAN", "starting_structure": "a calculated one from the Materials Project", "slab": {"atoms": 70, "thickness_A": 17.6, "surface_cell": {"a": 3.9, "b": 13.8, "gamma": 98.1}}}, "values": {"mean_surface_energy_J_per_m2": null, "ionisation_energy_eV": null, "electron_affinity_eV": null}, "ground_state": {"method": "r²SCAN", "program": "dft", "energy_above_hull_meV_per_atom": 21, "magnetic_order": "none"}, "notes_on_the_results": {"notes": ["As cut, the slab has an electric field inside, from a polar cut or from charge that passes between its sides, and it wasn't relaxed. Another termination of this face needn't have one. Such a field tilts a slab's levels, and makes its energy depend on its thickness. So its figures are unreliable, and none is given as a value.", "The remaining notes are on the crystal's structure and ground state.", "The crystal lies 21 meV per atom above another structure of this formula, a measured one (COD 1525918) in space group Cmc2_1.", "Without spin–orbit coupling, a wide gap in r²SCAN of an oxide of Bi is typically within about 10% of the measured edge of absorption."], "on_the_method": {"known_error": "None applies, since it gives no value."}}, "run_times": {"this_property": ["The learned potential PET-OMat, first guess at the structure, which DFT may not use (14 atoms): 9 s on 4 vCPUs (Intel Xeon).", "The learned potential PET-OMat, screening and relaxations of candidate slabs, 4 runs (at most 128 atoms): from 2.0 min (1 face) to 11 min (13 faces) on 16 vCPUs, summing to 22 min.", "r²SCAN single point, 18 runs: from 16 s (84 atoms, 2 k-points, cell with vacuum) to 4.1 min (70 atoms, 70 k-points, cell with vacuum) on 16 vCPUs, summing to 23 min.", "r²SCAN single point, 10 runs: from 7 s (14 atoms, 16 k-points, cell with vacuum) to 25 s (28 atoms, 36 k-points, cell with vacuum) on 4 vCPUs (AMD EPYC), summing to 2.6 min.", "r²SCAN relaxation in a fixed cell, 7 runs (cell with vacuum): from 11 s (28 atoms, 25 k-points, 4 steps) to 4.3 min (140 atoms, 6 k-points, 10 steps) on 16 vCPUs (AMD EPYC), summing to 15 min.", "r²SCAN relaxation in a fixed cell (14 atoms, 25 k-points, cell with vacuum, 6 steps): 10 s on 4 vCPUs (AMD EPYC).", "r²SCAN single point with band energies, 4 runs (cell with vacuum): from 22 s (28 atoms, 36 k-points, bands at 23 k-points) to 9.4 min (140 atoms, 6 k-points, bands at 17 k-points) on 16 vCPUs, summing to 16 min.", "r²SCAN single point with band energies (14 atoms, 49 k-points, bands at 1 k-point): 7 s on 4 vCPUs (AMD EPYC).", "HSE06 single point with band energies (14 atoms, 49 k-points, bands at 4 k-points): 13 s on 16 vCPUs (AMD EPYC).", "HSE06 single point, 2 runs (cell with vacuum): 31 s (14 atoms, 16 k-points) and 25 min (84 atoms, 2 k-points) on 16 vCPUs (AMD EPYC).", "HSE06 single point (84 atoms, 2 k-points, cell with vacuum): 40 min on 32 vCPUs (Intel Xeon).", "Together these used 49 vCPU-hours.", "These runs were for 7 cuts of its faces together."]}}